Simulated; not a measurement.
{"formula": "NaGeI3", "space_group": "P2_1/m", "property": "Bader charges", "method": {"name": "r²SCAN+rVV10, with Bader's analysis of the density", "program": "our DFT code", "known_error": "In our tests on over 100 crystals, our DFT code's and VASP's mean charges of an element differed by 0.01 e in the median, and by about 0.3 e at most, in perchlorates, where our DFT code's match a calculation with all the electrons."}, "notes": ["Sites are numbered by element in the order of the structure's list, and are given only where an element's atoms differ by 0.05 e or more.", "A Bader charge is not an oxidation state: in a salt it's usually smaller, and in an alloy it also counts how the atoms share the space.", "Our own script averages the atoms' charges, and gives any maximum of the density on a bond between two like atoms of a non-metal or metalloid to those atoms.", "The values leave out spin–orbit coupling.", "The remaining notes are on the crystal's structure and ground state.", "The gap of a halide in r²SCAN+rVV10 is typically 25 to 35% too narrow, by our tests.", "With spin–orbit coupling a gap in r²SCAN+rVV10 is usually too narrow, so it needn't be nearer the real one than the gap without."], "values": {"mean_charges_e": {"Na": 0.86, "Ge": 0.77, "I": -0.54}, "charges_of_unlike_sites_e": {"I1": -0.64, "I2": -0.62, "I3": -0.36}, "mean_basin_volumes_Å3": {"Na": 9.9, "Ge": 19.6, "I": 48.4}}, "structure": {"cell": {"a": 7.656, "b": 4.318, "c": 10.87, "beta": 102.58}, "sites": [["Na", "2e", 0.2259, 0.25, 0.4845], ["Ge", "2e", 0.3458, 0.25, 0.8407], ["I", "2e", -0.0131, 0.25, 0.6897], ["I", "2e", 0.5365, 0.25, 0.3314], ["I", "2e", 0.7427, 0.25, -0.001]], "relaxed_in": "r²SCAN+rVV10", "starting_structure": "a calculated one from the Alexandria database"}, "ground_state": {"method": "r²SCAN+rVV10", "program": "our DFT code", "energy_above_hull_meV_per_atom": 36, "magnetic_order": "none"}, "run_times": {"this_property": ["Our DFT code, r²SCAN+rVV10 single point with Bader charges (10 atoms, 120 k-points): 14 s on 16 vCPUs (Intel Xeon)."]}}